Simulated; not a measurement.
{"formula": "K3NaW2O8", "space_group": "C2/c", "property": "Bader charges", "method": {"name": "r²SCAN, with Bader's analysis of the density", "program": "our DFT code", "known_error": "In our tests on over 100 crystals, our DFT code's and VASP's mean charges of an element differed by 0.01 e in the median, and by about 0.3 e at most, in perchlorates, where our DFT code's match a calculation with all the electrons."}, "notes": ["A Bader charge is not an oxidation state: in a salt it's usually smaller, and in an alloy it also counts how the atoms share the space.", "Our own script averages the atoms' charges, and gives any maximum of the density on a bond between two like atoms of a non-metal or metalloid to those atoms.", "The values leave out spin–orbit coupling.", "The remaining notes are on the crystal's structure and ground state.", "In a wide-gap oxide of Ti, V, Nb, Ta, Mo or W, the gap in r²SCAN is typically 0 to 15% below the measured edge of absorption, by our tests."], "structure": {"cell": {"a": 10.406, "b": 6.04, "c": 15.212, "beta": 90.62}, "sites": [["K", "4e", 0, 0.066, 0.25], ["K", "8f", 0.173, 0.4726, 0.9155], ["Na", "4a", 0, 0, 0], ["W", "8f", 0.1613, 0.4751, 0.6391], ["O", "8f", 0.0721, 0.2257, 0.6243], ["O", "8f", 0.0795, 0.3111, 0.0801], ["O", "8f", 0.1759, 0.4401, 0.2505], ["O", "8f", 0.1858, 0.0529, 0.4116]], "relaxed_in": "r²SCAN", "starting_structure": "a measured one from the Crystallography Open Database"}, "values": {"mean_charges_e": {"K": 0.87, "Na": 0.9, "W": 2.88, "O": -1.16}, "mean_basin_volumes_Å3": {"K": 19.5, "Na": 8.4, "W": 11.6, "O": 18.6}}, "ground_state": {"method": "r²SCAN", "program": "our DFT code", "energy_above_hull_meV_per_atom": 4, "magnetic_order": "none"}, "run_times": {"this_property": ["Our DFT code, r²SCAN single point with Bader charges (28 atoms, 72 k-points): 15 s on 16 vCPUs (AMD EPYC)."]}}